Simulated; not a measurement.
{"formula": "TmTe3", "space_group": "Cmcm", "property": "Bader charges", "method": {"name": "r²SCAN+rVV10, with Bader's analysis of the density", "program": "our DFT code", "known_error": "In our tests on ten compounds of lanthanides with 4f in the core, our DFT code's charge on the lanthanide was 0.03 to 0.08 e higher than VASP's, and no other element's differed by more."}, "notes": ["Sites are numbered by element in the order of the structure's list, and are given only where an element's atoms differ by 0.05 e or more.", "A Bader charge is not an oxidation state: in a salt it's usually smaller, and in an alloy it also counts how the atoms share the space.", "Our own script averages the atoms' charges, and gives any maximum of the density on a bond between two like atoms of a non-metal or metalloid to those atoms.", "Electrons between the atoms, as in an electride, count as an atom's unless the density has a maximum there.", "The values leave out spin–orbit coupling.", "The remaining notes are on the crystal's structure and ground state.", "Tm is calculated as trivalent, with its 4f electrons held in the core, so their moment and levels are left out. Its PAW file is pslibrary's, regenerated with an added f projector that was set by agreement with VASP.", "The ground state's values with spin–orbit coupling are our DFT code's without it, plus the changes that VASP finds in r²SCAN, since our DFT code can't add it with our PAW files that hold 4f electrons in the core."], "values": {"mean_charges_e": {"Tm": 1.75, "Te": -0.58}, "charges_of_unlike_sites_e": {"Te1": -1.16, "Te2": -0.3, "Te3": -0.29}, "mean_basin_volumes_Å3": {"Tm": 16.3, "Te": 33.6}}, "structure": {"cell": {"a": 4.236, "b": 25.43, "c": 4.345}, "sites": [["Tm", "4c", 0, 0.1707, 0.25], ["Te", "4c", 0, 0.2939, 0.25], ["Te", "4c", 0, 0.5735, 0.25], ["Te", "4c", 0, 0.9264, 0.25]], "relaxed_in": "r²SCAN+rVV10", "starting_structure": "a measured one from the Crystallography Open Database"}, "ground_state": {"method": "r²SCAN+rVV10", "program": "our DFT code", "energy_above_hull_meV_per_atom": 3, "magnetic_order_without_4f_moments": "none"}, "run_times": {"this_property": ["Our DFT code, r²SCAN+rVV10 single point with Bader charges (8 atoms, 480 k-points): 14 s on 16 vCPUs (AMD EPYC)."]}}